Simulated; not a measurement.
{"formula": "CaAg2SiSe4", "space_group": "I222", "property": "point defect", "of": {"defect": "interstitial H"}, "method": {"name": "HSE06 supercell at one k-point, with the atoms held where r²SCAN+rVV10 left them after a search in PBEsol, and corrected for its size", "program": "VASP 6.6.1, with our DFT code for the band gap and the permittivities, and pydefect 0.10.1 for the correction", "known_error": "Hydrogen's levels were 0.09 eV from measured ones on average in eight semiconductors."}, "notes": ["Charges from +1 to −1 were calculated, in a supercell of 48 atoms whose images lie 10.4 Å apart. There, at one mean-value k-point, away from Γ, VASP relaxed eleven defect structures with PBEsol, and then, with r²SCAN+rVV10, the best at each charge that the defect held. A relaxation stops, often at its first step in the second functional, once it is predicted to gain under 4 meV more in the first or 8 meV in the second, and that gain is counted. One that runs out of steps may have up to 50 meV left. The size correction (after Kumagai and Oba) uses a static permittivity of 11.0 to 18.7 by axis.", "Only its likeliest places were calculated, so a lower one may have been missed. Only the nearest neighbours are listed, so longer bonds may be left out.", "A shallow level's depth isn't the hybrid's own, since the model takes its mass and permittivity from the study in r²SCAN.", "The remaining notes are on the crystal's structure and ground state.", "r²SCAN+rVV10 puts Cu's and Ag's filled d levels too high, so such a compound's gap is typically 0.6 to 1.1 eV too narrow, and can close."], "caution": "Some of these results are doubtful; see the notes after them.", "values": {"host_band_gap_eV": 0.8, "stable_charges": [0, -1], "transition_levels": [{"charges": "0/-1", "above_valence_band_eV": 0.02, "below_conduction_band_eV": 0.78, "kind": "shallow acceptor"}]}, "structure": {"cell": {"a": 7.099, "b": 7.331, "c": 7.322}, "sites": [["Ag", "4g", 0, 0.2983, 0], ["Ca", "2b", 0.5, 0, 0], ["Si", "2c", 0, 0, 0.5], ["Se", "8k", 0.1851, 0.1773, 0.318]], "relaxed_in": "r²SCAN+rVV10", "starting_structure": "a calculated one, made by putting other elements into a structure from the Materials Project or the Crystallography Open Database and relaxing it with the learned potential PET-OMat"}, "ground_state": {"method": "r²SCAN+rVV10", "program": "our DFT code", "energy_above_hull_meV_per_atom": 42, "magnetic_order": "none"}, "notes_on_the_results": {"notes": ["VASP then ran HSE06 on two of the defect's structures and on the perfect cell, with the atoms held. Those are the states that were stable in r²SCAN or might become so, and the hybrid hasn't tested any other charge. The valence-band top is the perfect cell's highest level, moved by r²SCAN's step from its k-point to the true top, and the gap of 0.8 eV is HSE06's by our DFT code.", "As the Fermi level rises through the gap, the defect's charge goes from 0 to −1. (0/−1) is shallow: no deeper state of its hole was found, and a hydrogen-like model with a calculated band mass of 0.32 free-electron masses binds it by roughly 0.02 eV. No positive state was found to be stable in the gap.", "Counting from the valence-band top, the study from r²SCAN+rVV10's energies, in the same gap, has (0/−1) shallow, about 0.02 eV from the valence-band top by a hydrogen-like model.", "At a charge of −1, it has 2 Ag at 1.88 Å and 1 Ca at 2.55 Å, and 2 Ca atoms have moved 0.9 Å towards it.", "In HSE06 some of the charge is in a band at a charge of 0, so that state is left out.", "These further numbers aren't settled. A state at a charge of 0 isn't counted, since some of the charge is in a band. If it is counted, then by HSE06's own states, at 0 and −1, (0/−1) lies 0.68 eV inside the valence band. The energy of so spread a hole depends on the cell. At its one k-point, the perfect crystal's highest filled level lies 0.74 eV below the valence-band top, and the hole gains up to 0.11 eV by exchange with itself."]}, "run_times": {"this_property": ["Our DFT code, r²SCAN single point, 2 runs (8 atoms): 9 s (4×4×4 k-mesh) and 13 s (192 k-points) on 4 vCPUs (AMD EPYC).", "Our DFT code, r²SCAN single point with band energies, 2 runs (8 atoms, 108 k-points): 13 s (bands at 8 k-points) and 32 s (bands at 102 k-points) on 4 vCPUs (AMD EPYC).", "Our DFT code, HSE06 single point, 2 runs (8 atoms, 96 k-points): 8.1 to 8.9 min each on 16 vCPUs.", "Our DFT code, r²SCAN single point with band energies (8 atoms, 108 k-points, bands at 4 k-points): 13 s on 4 vCPUs (AMD EPYC).", "Our DFT code, r²SCAN DFPT Γ-point phonons, permittivity and Born charges with their ground state (8 atoms, 108 k-points, 500-point k-mesh for the density and further k-points of its own for the field's response): 3.3 min on 4 vCPUs (AMD EPYC 9R45).", "pydefect, finite-size charge corrections, 12 runs: 2 to 3 s each on 4 vCPUs (AMD EPYC), summing to 30 s.", "Its runs, timed or not, include those on the perfect crystal, and the semilocal search for the defect's structures."]}}